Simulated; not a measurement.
{"formula": "CoVS3", "space_group": "P2_1/m", "property": "band gap and magnetic moments under pressure", "method": {"name": "r²SCAN+rVV10, from cells of slightly less and more volume with the shape and atoms relaxed, at 0 K", "program": "dft", "known_error": "In our tests of r²SCAN on nine mostly stiff crystals without moments, the gap's dE/d ln V was on average 1.0 eV from the measured one and its dE/dP 7 meV per GPa, though a soft crystal's error per GPa can be many times that, and those tests say nothing of a magnet's slopes."}, "notes": ["The remaining notes are on the crystal's structure and ground state.", "Without a U, the gap in r²SCAN+rVV10 of a compound with moments on an open d shell can be several times too narrow.", "r²SCAN+rVV10 can choose the wrong magnetic order, or give one to a crystal that really has none."], "caution": "The crystal's structure or ground state is in some doubt; see the notes after the results.", "values": {"gap_slope_with_pressure_meV_per_GPa": -12.9, "gap_slope_with_log_volume_eV": 1.0, "least_direct_gap_slope_with_log_volume_eV": 1.15, "log_moment_slope_with_log_volume": 1.72, "hydrostatic_bulk_modulus_GPa": 77.4}, "structure": {"cell": {"a": 5.928, "b": 3.308, "c": 8.792, "beta": 116.33}, "sites": [["Co", "2e", 0.2454, 0.25, 0.5101], ["V", "2e", 0.0187, 0.25, 0.156], ["S", "2e", 0.2613, 0.25, 1.0054], ["S", "2e", 0.6824, 0.25, 0.6482], ["S", "2e", 0.829, 0.25, 0.3513]], "relaxed_in": "r²SCAN+rVV10", "starting_structure": "a calculated one from the Alexandria database"}, "ground_state": {"method": "r²SCAN+rVV10", "program": "dft", "energy_above_hull_meV_per_atom": 37, "band_gap_eV": 0.34, "magnetic_order": "antiferromagnetic"}, "notes_on_the_results": {"notes": ["With 1% less and more volume (steps of 0.01 in ln V), and the shape and atoms relaxed, in the same magnetic order, the pressure changes by +0.79 and −0.75 GPa, which is a bulk modulus of 77.4 GPa. Each 1% of volume changes a by 0.22%, b by 0.26% and c by 0.37%, and the angles too.", "The r²SCAN+rVV10 gap changes by −10 meV when squeezed and by +10 meV when stretched, so dE/d ln V is 1.00 eV and dE/dP is −12.9 meV per GPa.", "The least direct gap changes by −11 meV when squeezed and by +12 meV when stretched, so its dE/d ln V is 1.15 eV and its dE/dP is −14.9 meV per GPa.", "The integral of the spin density's size, which is 0.39 μB per atom, changes by −1.77% when squeezed and by +1.67% when stretched, so d ln m/d ln V is 1.72.", "The remaining notes are on the crystal's structure and ground state.", "The crystal's relaxation moved far from the starting structure.", "The crystal's strongest bonds, judged by their lengths, formed layers before its relaxation, and now form a three-dimensional network."]}, "run_times": {"this_property": ["r²SCAN+rVV10 relaxation in a fixed cell, 7 runs (10 atoms, 270 k-points, spin-polarised): from 17 s (1 step) to 41 s (5 steps) on 16 vCPUs (AMD EPYC), summing to 3.5 min.", "r²SCAN+rVV10 single point with band energies, 3 runs (10 atoms, 270 k-points, bands at 77 k-points, spin-polarised): 20 to 25 s each on 16 vCPUs (AMD EPYC), summing to 69 s.", "Together these used 75 vCPU-minutes."]}}